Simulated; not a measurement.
{"property": "formation energy and charge levels of a defect in a 2D semiconductor or insulator", "host": "monolayer WSe₂ (2H)", "formula": "WSe2", "defect": "Ti on a site of W beside O on a site of Se", "symbol": "Ti_W–O_Se", "series": ["Atoms on a site of W, beside O on a site of Se, in monolayer WSe₂, with what is put in changing", "Monolayers with Ti on the site of a cation beside O on the site of an anion, with the host changing"], "method": "Plane-wave PAW DFT in our DFT code, on a free-standing monolayer that repeats only in its plane, with no symmetry and no vibrations. r²SCAN+rVV10 made 64 rough relaxations in a cell of 48 sites at one k-point, from different sites, remade bonds, random moves and net spins, and from the lowest neutral shapes among 120 relaxations in the learned potential PET-MAD and in another. r²SCAN+rVV10 relaxed the lowest few at each charge in the main cell of 108 sites at Γ, and HSE06, which has no dispersion here, relaxed the lowest few of those, and each charge's shape at the next. r²SCAN+rVV10 also tried HSE06's lowest. rev-vdW-DF2 relaxed only r²SCAN+rVV10's lowest, or failing that HSE06's. Each of these three functionals has its own lattice, which is held. Forces were brought under 0.025 eV/Å. The charges from −2 to +2 were tried. The screened hybrid is a single point on HSE06's structure. It is r²SCAN with a share of exact exchange that follows the sheet's calculated screening, from 6% at short range to 100% at long range. Spin–orbit coupling is only in the values that name it, which are single points with any moment along the normal. Each listed charge's lowest state in the main cell was tested by our DFT code's search for lower electronic states. A charged cell is corrected to a lone defect by our own form of the dielectric-slab correction (after Komsa and others, Phys. Rev. X 4, 031044), with r²SCAN+rVV10's static polarisabilities and the far atoms' potentials.", "lab_check_and_known_error": "This kind missed its lab check for levels, sites and ionisation energies, and passed it for the type of doping. The levels were measured by tunnelling in Mo and W dichalcogenides on substrates, while these sheets are free, and are themselves uncertain by 0.1 to 0.35 eV. With spin–orbit shifts added, HSE06's one-electron levels missed 21 measured depths by 0.30 eV on average (14% of the gap, against a mark of 10%), mostly by being shallower, and ordered 87% of clearly different pairs rightly. Its charge transition levels missed 12 by 0.29 eV (15%), the screened hybrid's by 0.27 (14%), and both ordered only 55% rightly. HSE06 had the measured type of doping in 24 of 26 cases, and the site, shape or spin in 10 of 14, some of them measured on thicker crystals, and two hosts' ionisation energies missed by 3% on average. Before doubtful measurements were set aside those were 25 of 29, 10 of 15 and, for three hosts, 6%. No formation energy was checked against a measurement. In r²SCAN+rVV10, and mostly in Mo and W dichalcogenides, a cell about twice as large moved formation energies and levels by 0.02 eV on average (under 1% of the mean energy or gap), though a shallow carrier's can move by 0.2. In that functional VASP repeated 49 formation energies to 0.02 eV on average (0.7% of their mean size), and 99 levels to under 0.01 eV (0.3% of the gap). In 59 cases from across this kind, a search with three times the starts found an HSE06 state that was over 0.1 eV lower (4% of a typical gap) at 10 of 195 charges, by up to 0.85 eV, though at none in a Mo or W dichalcogenide.", "definitions": "A defect counts as named while its guests stay near their sites and no other atom leaves its own by most of a bond. Other defects of the same atoms, such as swaps, weren't searched in full. Charge transition levels are thermodynamic, between the lowest shapes and spins found at each charge, and include the weakly screened energy of charging a sheet in vacuum. Of the band gaps, only the screened hybrid's and G₀W₀'s have that energy too, so a level just beyond another method's edge (a negative depth) can be inside a free sheet's gap. The screened hybrid's depths can be a few tenths of an eV too large, as its gap is mostly wider than G₀W₀'s and lacks spin–orbit coupling. A substrate or a dielectric would narrow the gap, and make donors and acceptors shallower. A carrier spreads over the cell if its mean weight on the outer half of the atoms is over 60% of that on all. A charge that is only such a carrier isn't counted, and a method that doesn't hold a charge has no value for its levels. A defect that is positive at mid-gap acts as a donor, and one that is negative as an acceptor, while a neutral one may still be a deep trap. There two charges are given where a level lies within 0.1 eV, and a neutral defect's spread carrier counts as given up. The screening length is 2π times the in-plane polarisability. One-electron levels are Kohn–Sham eigenvalues above that method's valence band, aligned by the far atoms with no charge correction. They're among the ten bands on either side of the last filled one, less those that spread over the cell. Without spin or spin–orbit coupling each holds two electrons. HSE06's solid reservoirs have r²SCAN+rVV10's cells, which are scaled to its own minimum unless they hold layers, chains or molecules. In a limit that is rich in one of the host's elements, the monolayer sets the other's, and no further compound is considered. A method in which the monolayer is unstable against its elements has no such limits. Heights count from the bent sheet, and nearest atoms are in Å from the defect's middle, with z along the normal. Moments are Hirshfeld's. A small v is a vacancy.", "notes": ["Ti_W–O_Se(+1) has another spin within 0.05 eV in HSE06, so its spin is undecided.", "Ti_W–O_Se(0) has another spin within 0.05 eV in HSE06, so its spin is undecided.", "Ti_W–O_Se(0) has opposed moments in HSE06, which favours them, so it may be a broken-symmetry stand-in for the true spin state. Its largest moment is 0.3 μB there, and 0.0 in r²SCAN+rVV10.", "In HSE06 the level to the charge +2 lies well inside the valence band, and isn't listed.", "In the screened hybrid the charge +1 is stable over less than 0.15 eV, which is within the method's error."], "host_values": {"lattice_constants_Å": {"HSE06": [3.287], "r²SCAN+rVV10": [3.299], "rev-vdW-DF2": [3.304]}, "bonds_in_HSE06_Å": {"W–Se": [2.52]}, "band_gap_eV": {"HSE06": 2.08, "screened hybrid": 2.58, "r²SCAN+rVV10": 1.7, "rev-vdW-DF2": 1.6, "r²SCAN+rVV10 with spin–orbit coupling": 1.41, "G₀W₀ from r²SCAN, on HSE06's structure": 2.35}, "valence_band_from_the_vacuum_eV": {"HSE06": -5.47, "screened hybrid": -5.77, "r²SCAN+rVV10": -5.34, "rev-vdW-DF2": -5.31, "r²SCAN+rVV10 with spin–orbit coupling": -5.09}, "static_screening_length_in_r²SCAN+rVV10_Å": 44.1, "formation_energy_eV_per_formula_unit": {"HSE06": -1.94, "r²SCAN+rVV10": -1.62, "rev-vdW-DF2": -1.48}}, "formation_energy_when_neutral_eV": {"from hcp Ti, O₂ gas, bcc W and solid Se (P3_121)": {"HSE06": -2.4, "r²SCAN+rVV10": -2.99, "rev-vdW-DF2": -2.87}, "on the two limits": "They are lower bounds, since a guest's own compounds with the host's elements may form first, which can raise them by several eV.", "W-rich, with Ti from hcp Ti and O from O₂ gas": {"HSE06": -3.37, "r²SCAN+rVV10": -3.8, "rev-vdW-DF2": -3.61}, "Se-rich, with Ti from hcp Ti and O from O₂ gas": {"HSE06": -4.34, "r²SCAN+rVV10": -4.61, "rev-vdW-DF2": -4.35}}, "energy_to_part_it_into_its_two_neutral_defects_eV": {"HSE06": 0.35, "r²SCAN+rVV10": 0.34, "rev-vdW-DF2": 0.38}, "charge_with_the_Fermi_level_at_mid_gap": {"HSE06": "-1", "screened hybrid": "-1", "r²SCAN+rVV10": "-1", "rev-vdW-DF2": "-1"}, "charges_stable_within_the_gap": {"HSE06": [0, -1, -2], "screened hybrid": [1, 0, -1, -2]}, "charge_transition_levels": [{"transition": "(+1/0)", "caution": "Some of these results are doubtful; see the notes after them.", "from_the_vacuum_eV": {"HSE06": -5.62, "screened hybrid": -5.63, "r²SCAN+rVV10": -5.56}, "above_the_valence_band_eV": {"HSE06": -0.14, "screened hybrid": 0.14, "r²SCAN+rVV10": -0.22}, "below_the_conduction_band_eV": {"HSE06": 2.22, "screened hybrid": 2.44, "r²SCAN+rVV10": 1.92}, "notes_on_the_results": {"caution": ["The defect overlaps its images, so this value depends on the cell's size. In r²SCAN+rVV10 it moves by -0.15 eV from Γ to the zone's boundary."]}}, {"transition": "(0/-1)", "from_the_vacuum_eV": {"HSE06": -4.76, "screened hybrid": -4.77, "r²SCAN+rVV10": -4.75, "rev-vdW-DF2": -4.75, "r²SCAN+rVV10 with spin–orbit coupling": -4.68}, "above_the_valence_band_eV": {"HSE06": 0.72, "screened hybrid": 0.99, "r²SCAN+rVV10": 0.59, "rev-vdW-DF2": 0.56, "r²SCAN+rVV10 with spin–orbit coupling": 0.41}, "below_the_conduction_band_eV": {"HSE06": 1.36, "screened hybrid": 1.58, "r²SCAN+rVV10": 1.11, "rev-vdW-DF2": 1.03, "r²SCAN+rVV10 with spin–orbit coupling": 1.0}}, {"transition": "(-1/-2)", "from_the_vacuum_eV": {"HSE06": -3.74, "screened hybrid": -3.76, "r²SCAN+rVV10": -3.75, "rev-vdW-DF2": -3.8, "r²SCAN+rVV10 with spin–orbit coupling": -3.72}, "above_the_valence_band_eV": {"HSE06": 1.74, "screened hybrid": 2.01, "r²SCAN+rVV10": 1.6, "rev-vdW-DF2": 1.51, "r²SCAN+rVV10 with spin–orbit coupling": 1.37}, "below_the_conduction_band_eV": {"HSE06": 0.34, "screened hybrid": 0.57, "r²SCAN+rVV10": 0.11, "rev-vdW-DF2": 0.09, "r²SCAN+rVV10 with spin–orbit coupling": 0.04}}], "agreement_of_the_methods": "HSE06, r²SCAN+rVV10 and rev-vdW-DF2 agree on the sign of the formation energy from the elements, and span 0.59 eV, or 20% of the largest. HSE06, screened hybrid, r²SCAN+rVV10 and rev-vdW-DF2 agree on its charge at mid-gap. From the vacuum, the 3 functionals' (+1/0) levels span 0.07 eV, or 3% of HSE06's gap. From the vacuum, the 4 functionals' (0/-1) levels span 0.02 eV, or 1% of HSE06's gap. From the vacuum, the 4 functionals' (-1/-2) levels span 0.06 eV, or 3% of HSE06's gap.", "states": [{"charge": 1, "method": "HSE06", "net_spin_μB": 1, "structure": "One Ti lies 0.22 Å sideways from a site of W, with 1 O at 1.94 Å, 5 Se at 2.55 (×2), 2.58 (×2) and 2.61 Å and 6 W at 3.02, 3.09, 3.26, 3.39, 3.52 and 3.57 Å. One O lies 0.74 Å inwards and 0.05 Å sideways from a site of Se, with 1 Ti at 1.94 Å and 2 W at 2.05 and 2.07 Å. The two sites are 2.52 Å apart. The Ti and the O are 1.93 Å apart.", "largest_moments_μB": ["W 0.28", "W 0.22", "Ti 0.15"], "Bader_charges_e": ["Ti +1.71", "O -1.19"], "one_electron_levels_in_the_gap_eV": {"HSE06": ["0.48: up, empty, 55% on W, 34% on Se, 10% on Ti", "0.36: down, empty, 61% on W, 30% on Se, 7% on Ti", "0.60: down, empty, 52% on W, 31% on Se, 13% on Ti"]}, "charge_correction_eV": 0.69, "nearest_atoms": ["Ti -0.03 -0.86 -0.03", "O 0.03 0.86 0.85", "W 1.56 1.79 -0.14", "W -1.56 1.73 -0.13", "Se 1.65 -1.99 1.59", "Se -1.64 -2.00 1.59", "Se 1.67 -2.03 -1.62", "Se -1.65 -2.04 -1.65", "Se 0.01 0.84 -1.94", "Se 3.18 0.84 1.59", "Se -3.18 0.85 1.61", "Se -1.59 3.60 1.58", "Se 1.61 3.62 1.59", "W -3.29 -1.04 -0.04", "W 3.36 -1.09 -0.03", "W -1.72 -3.95 -0.01", "W 1.74 -3.96 0.00", "W 0.01 4.61 -0.08"], "next_states_found": [{"higher_by_eV": {"HSE06": 0.03}, "net_spin_μB": 3, "structure": "One Ti lies 0.17 Å sideways from a site of W, with 1 O at 2.00 Å, 5 Se at 2.56 (×4) and 2.59 Å and 6 W at 3.12 (×2), 3.34 (×2) and 3.48 (×2) Å. One O lies 0.74 Å inwards and 0.05 Å sideways from a site of Se, with 1 Ti at 2.00 Å and 2 W at 2.05 Å. The two sites are 2.52 Å apart. The Ti and the O are 1.99 Å apart."}]}, {"charge": 0, "method": "HSE06", "net_spin_μB": 0, "structure": "One Ti lies 0.19 Å sideways from a site of W, with 1 O at 1.97 Å, 5 Se at 2.54 (×2), 2.58 (×2) and 2.59 Å and 6 W at 3.04, 3.12, 3.25, 3.39, 3.46 and 3.51 Å. One O lies 0.74 Å inwards from a site of Se, with 1 Ti at 1.97 Å and 2 W at 2.03 and 2.06 Å. The two sites are 2.52 Å apart. The Ti and the O are 1.98 Å apart.", "largest_moments_μB": ["W 0.32", "W -0.29", "W 0.25", "W -0.24", "Ti -0.05", "W 0.05"], "Bader_charges_e": ["Ti +1.71", "O -1.20"], "one_electron_levels_in_the_gap_eV": {"HSE06": ["0.66: up, empty, 53% on W, 30% on Se, 13% on Ti", "0.77: down, empty, 54% on W, 32% on Se, 12% on Ti"], "r²SCAN+rVV10 with spin–orbit coupling": ["0.05 (×2): filled", "0.15 (×2): empty"]}, "nearest_atoms": ["Ti -0.03 -0.88 -0.06", "O 0.03 0.88 0.84", "W 1.55 1.80 -0.14", "W -1.55 1.75 -0.14", "Se 1.64 -1.96 1.58", "Se -1.62 -1.97 1.59", "Se 1.67 -2.01 -1.64", "Se -1.64 -2.02 -1.68", "Se 0.01 0.88 -1.94", "Se 3.18 0.85 1.58", "Se -3.17 0.86 1.60", "Se -1.59 3.62 1.58", "Se 1.61 3.64 1.59", "W -3.28 -1.03 -0.05", "W -1.68 -3.93 -0.01", "W 1.70 -3.93 0.00", "W 3.35 -1.08 -0.03", "W 0.01 4.63 -0.07"], "next_states_found": [{"higher_by_eV": {"HSE06": 0.02}, "net_spin_μB": 2, "structure": "One Ti lies 0.19 Å sideways from a site of W, with 1 O at 1.98 Å, 5 Se at 2.54 (×2), 2.56 and 2.58 (×2) Å and 6 W at 3.04, 3.12, 3.24, 3.39, 3.46 and 3.52 Å. One O lies 0.73 Å inwards and 0.05 Å sideways from a site of Se, with 1 Ti at 1.98 Å and 2 W at 2.03 and 2.06 Å. The two sites are 2.52 Å apart. The Ti and the O are 1.98 Å apart."}]}, {"charge": -1, "method": "HSE06", "net_spin_μB": 1, "structure": "One Ti lies 0.20 Å sideways from a site of W, with 1 O at 1.97 Å, 5 Se at 2.54 and 2.57 (×4) Å and 6 W at 3.04 (×2), 3.30 (×2) and 3.50 (×2) Å. One O lies 0.72 Å inwards from a site of Se, with 1 Ti at 1.97 Å and 2 W at 2.05 Å. The two sites are 2.52 Å apart. The Ti and the O are 1.98 Å apart.", "largest_moments_μB": ["W 0.30", "W 0.30", "Ti 0.11"], "Bader_charges_e": ["Ti +1.69", "O -1.20"], "one_electron_levels_in_the_gap_eV": {"HSE06": ["0.18: up, filled, 49% on W, 34% on Se, 14% on Ti", "0.17 (×2): down, filled, 62% on W, 28% on Se, 8% on Ti", "0.98: down, empty, 54% on W, 34% on Se, 10% on Ti"], "r²SCAN+rVV10 with spin–orbit coupling": ["0.04: filled", "0.13: filled", "0.39: empty"]}, "charge_correction_eV": 0.77, "nearest_atoms": ["Ti 0.00 -0.87 -0.08", "O 0.00 0.87 0.86", "W -1.55 1.75 -0.14", "W 1.55 1.75 -0.14", "Se 1.62 -1.96 1.59", "Se -1.62 -1.96 1.59", "Se 1.65 -2.02 -1.67", "Se -1.65 -2.02 -1.67", "Se 0.00 0.85 -1.95", "Se 3.18 0.85 1.59", "Se -3.18 0.85 1.59", "Se 1.60 3.61 1.58", "Se -1.60 3.61 1.58", "W 3.30 -1.04 -0.05", "W -3.30 -1.04 -0.05", "W 1.69 -3.92 -0.01", "W -1.69 -3.92 -0.01", "W 0.00 4.62 -0.07"]}, {"charge": -2, "method": "HSE06", "net_spin_μB": 0, "structure": "One Ti lies 0.15 Å sideways from a site of W, with 1 O at 2.02 Å, 5 Se at 2.53 (×2) and 2.55 (×3) Å and 6 W at 3.08 (×2), 3.29 (×2) and 3.42 (×2) Å. One O lies 0.72 Å inwards from a site of Se, with 1 Ti at 2.02 Å and 2 W at 2.04 Å. The two sites are 2.52 Å apart. The Ti and the O are 2.03 Å apart.", "Bader_charges_e": ["Ti +1.68", "O -1.20"], "one_electron_levels_in_the_gap_eV": {"HSE06": ["0.27 (×2): filled, 61% on W, 29% on Se, 8% on Ti", "0.49: filled, 50% on W, 33% on Se, 13% on Ti"], "r²SCAN+rVV10 with spin–orbit coupling": ["0.22 (×2): filled", "0.32 (×2): filled"]}, "charge_correction_eV": 3.04, "nearest_atoms": ["Ti 0.00 -0.89 -0.11", "O 0.00 0.89 0.86", "W -1.54 1.77 -0.14", "W 1.54 1.77 -0.14", "Se 1.59 -1.92 1.59", "Se -1.59 -1.92 1.59", "Se 1.63 -1.99 -1.70", "Se -1.63 -1.99 -1.70", "Se 0.00 0.87 -1.95", "Se 3.18 0.87 1.58", "Se -3.18 0.87 1.58", "Se -1.60 3.63 1.59", "Se 1.60 3.63 1.59", "W 3.29 -1.03 -0.06", "W -3.29 -1.03 -0.06", "W 1.64 -3.89 -0.02", "W -1.64 -3.89 -0.02", "W 0.00 4.65 -0.07"]}], "run_times": ["r²SCAN+rVV10 single point in our DFT code (48 atoms): 18 s on 4 vCPUs (AMD EPYC).", "r²SCAN+rVV10 rough relaxations of the search, up to eight in turn, in our DFT code, 15 runs (48 atoms): 100 to 2,510 s each on 4 vCPUs (AMD EPYC, Intel Xeon).", "relaxations with a learned potential, and not DFT (48 atoms): 8 s on one shared H100.", "relaxations with the learned potential PET-MAD, and not DFT (48 atoms): 103 s on 16 vCPUs (AMD EPYC).", "r²SCAN+rVV10 single point in our DFT code, 6 runs (108 atoms): 47 to 259 s each on 16 vCPUs (AMD EPYC, AMD EPYC 9755, Intel Xeon).", "r²SCAN+rVV10 relaxation in our DFT code, 8 runs (108 atoms): 110 to 958 s each on 16 vCPUs (AMD EPYC, Intel Xeon).", "HSE06 single point in our DFT code (108 atoms): 17 s on one H200.", "HSE06 relaxation in our DFT code, 9 runs (108 atoms): 17 to 37 s each on one H100.", "HSE06 search for a lower electronic state in our DFT code, 5 runs (108 atoms): 60 to 118 s each on one H100.", "screened hybrid single point in our DFT code (108 atoms): 36 s on one H200.", "screened hybrid single point with a search for a lower electronic state in our DFT code, 5 runs (108 atoms): 64 to 157 s each on one H100.", "rev-vdW-DF2 single point in our DFT code (108 atoms): 42 s on 16 vCPUs (AMD EPYC).", "rev-vdW-DF2 relaxation with a search for a lower electronic state in our DFT code, 5 runs (108 atoms): 116 to 588 s each on 16 vCPUs (AMD EPYC, AMD EPYC 9755, Intel Xeon).", "r²SCAN+rVV10 search for a lower electronic state in our DFT code, 4 runs (108 atoms): 417 to 1,282 s each on 16 vCPUs (AMD EPYC, Intel Xeon).", "r²SCAN+rVV10 spin–orbit single point in our DFT code (108 atoms): 15 s on one H200.", "r²SCAN+rVV10 spin–orbit single point with a search for a lower electronic state in our DFT code, 4 runs (108 atoms): 24 to 59 s each on one H100."]}